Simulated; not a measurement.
{"formula": "Hf2PdGa", "space_group": "Amm2", "property": "optical response and colour of a metal", "method": {"name": "r²SCAN", "program": "dft", "known_error": "In our tests on 21 metals, its reflectance near 633 nm missed the measured one by 4 percentage points in the median, but by 19 to 28 in copper, TiN and AuAl₂, and in an earlier test by 38 in VN."}, "notes": ["The spectrum is that of independent particles, without local fields or spin–orbit coupling. The free electrons' damping isn't calculated, but taken as 0.1 eV. The transitions between bands are smeared by 0.1 eV, and their lifetimes, which would smooth peaks and dips, are left out.", "A reflectance is a flat surface's at normal incidence, and the colour is that of its mirror reflection in daylight. They and ε are means over polarisations. The film is free-standing and has that mean ε, and the sunlight is AM1.5G. The sphere is far smaller than the wavelength, and a value for a range is a mean over photon energy.", "The lowest plasmon is taken as the first energy at which ε₁ rises through zero with an ε₂ under 2, or under 5 if that zero is sharp. The strongest peak of energy loss can lie far higher. Over 8 eV ε₁ often grazes zero, so the plasmon can be many eV wide, and another zero could have counted. Its energy hasn't been tested against measurement."], "values": {"unscreened_plasma_energy_of_free_electrons_eV": 3.86, "least_unscreened_plasma_energy_over_polarisations_eV": 2.92, "polarisation_of_plasmon_and_onset": "along b", "lowest_plasmon_eV": 14.67, "interband_onset_eV": null, "reflectance_percent": {"450 nm": 42, "550 nm": 52, "633 nm": 52, "650 nm": 52}, "permittivity_at_633_nm": {"ε1": 0.48, "ε2": 18}, "interband_ε2": {"0.5 eV": 45, "0.75 eV": 37, "1 eV": 43, "1.25 eV": 32, "1.5 eV": 21, "2 eV": 18, "3 eV": 11, "5 eV": 10}, "colour_CIELAB": {"L*": 77, "a*": -1, "b*": 9, "C*": 9}, "sunlight_absorbed_by_an_opaque_piece_percent": 44, "daylight_through_a_10_nm_film_percent": 29, "width_of_hyperbolic_range_eV": 0.0, "absorption_of_a_small_sphere_in_water_um2_per_um3": {"400 to 700 nm": 18, "700 to 1350 nm": 5.6}, "mean_interband_ε2_from_800_to_2500_nm": 36}, "structure": {"cell": {"a": 4.204, "b": 3.351, "c": 10.478}, "sites": [["Hf", "2a", 0, 0, 0], ["Hf", "2b", 0.5, 0, 0.3086], ["Pd", "2a", 0, 0, 0.7292], ["Ga", "2b", 0.5, 0, 0.5757]], "relaxed_in": "r²SCAN", "starting_structure": "a calculated one from the Alexandria database"}, "ground_state": {"method": "r²SCAN", "program": "dft", "energy_above_hull_meV_per_atom": 54, "magnetic_order": "none"}, "notes_on_the_results": {"notes": ["The free electrons' plasma energy is 3.86 eV (4.0 along a, 4.5 along b and 2.9 along c). The plasmon is given for light polarised along b, where the crystal conducts best. That polarisation's ε₁ first rises through zero at 2.39 eV, but with an ε₂ of 9.9 that is too damped to count as a plasmon. The lowest zero that is sharp, or has little loss, is the plasmon at 14.67 eV.", "For light polarised along b, the ε₂ of the transitions between bands is already over 1 at 0.3 eV, the lowest energy that is looked at, so no onset is given. A clear window, in which it stays under 1 just above the plasmon, is looked for only where the plasmon lies under 5 eV.", "At 633 nm, by axis, ε is 2.5 + 18i along a, −3.8 + 15i along b and 2.8 + 20i along c. Depending on the polarisation, it reflects 49% along a, 55% along b and 51% along c, a contrast of 6 points.", "The absorption of a small sphere of it in water has no strong, clear peak between 0.5 and 5 eV, but rises to 46 μm² per μm³ by 5 eV. The sphere's plasmon needs ε₁ near −3.5 and a small ε₂.", "From 1.50 eV to 2.73 eV, ε₁ is negative for one polarisation and positive for another, and that is the widest of several such stretches. But to count as hyperbolic it has to be larger in size than ε₂ in both, and no such range is 0.05 eV wide. Within that stretch it comes nearest at 2.44 eV, where ε is 3.3 + 13i along a, 1.3 + 10i along b and −4.9 + 11i along c."]}, "run_times": {"this_property": ["r²SCAN single point with independent-particle optics (4 atoms, 756 k-points, 378-point k-mesh for the optics, 82 bands, k·p interpolation between the k-points): 57 s on 4 vCPUs (AMD EPYC)."]}}